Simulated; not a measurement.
{"formula": "Mo3Rh6Pt", "space_group": "P2_1/m", "property": "relaxed structure and formation energy", "method": {"name": "r²SCAN", "program": "dft", "known_error": "On alloys and other crystals with few anions or none in our tests, it missed measured formation enthalpies by 0.05 eV per atom and volumes by 1.5% on average. Its competing phases and elements may have used any of our builds. Put on one zero, their energies agreed within 0.13 meV per atom in nine of ten, but about one magnetic run in fifty ended in another state."}, "notes": ["A learned potential took the relaxation's first steps, and DFT finished it. No distortion of lower symmetry was looked for, except any that an order of spins or orbitals brings, so the crystal may be unstable against one.", "The values with spin–orbit coupling rest on a further run, with no atom moved. All the others leave it out.", "The hull is built from a list of measured and predicted phases of these elements, in the same method. Most of those were relaxed by a learned potential and then loosely by DFT, which in a few left the potential's cell as it was.", "In our tests the cohesive energies of 22 transition metals missed by 0.4 eV per atom on average, and a compound carries its elements' errors in proportion.", "The states at the Fermi level are averaged over about 0.1 eV.", "A label such as Mo1 counts that element's sites, in the structure's order.", "The formation energy is relative to bcc Mo, fcc Rh and fcc Pt.", "Our list of phases has no other structure of this formula, so none was compared."], "structure": {"cell": {"a": 7.277, "b": 4.362, "c": 9.479, "beta": 108.35}, "sites": [["Mo", "2e", 0.0997, 0.25, 0.2318], ["Mo", "2e", 0.2945, 0.25, 0.0311], ["Mo", "2e", 0.693, 0.25, 0.6305], ["Rh", "2e", 0.1049, 0.25, 0.7379], ["Rh", "2e", 0.3076, 0.25, 0.5376], ["Rh", "2e", 0.4954, 0.25, 0.3286], ["Rh", "2e", 0.506, 0.25, 0.8375], ["Rh", "2e", 0.6991, 0.25, 0.1328], ["Rh", "2e", 0.8988, 0.25, 0.9322], ["Pt", "2e", 0.8976, 0.25, 0.4332]], "relaxed_in": "r²SCAN", "before_relaxation": {"source": "a calculated one from the Alexandria database", "space_group": "P2_1/m", "cell": {"a": 7.34, "b": 4.403, "c": 9.566, "beta": 108.47}, "sites": [["Mo", "2e", 0.0996, 0.25, 0.2324], ["Mo", "2e", 0.2952, 0.25, 0.0311], ["Mo", "2e", 0.6935, 0.25, 0.6308], ["Rh", "2e", 0.1035, 0.25, 0.7377], ["Rh", "2e", 0.307, 0.25, 0.5372], ["Rh", "2e", 0.4946, 0.25, 0.3286], ["Rh", "2e", 0.5055, 0.25, 0.8371], ["Rh", "2e", 0.6993, 0.25, 0.1325], ["Rh", "2e", 0.8989, 0.25, 0.932], ["Pt", "2e", 0.8977, 0.25, 0.4335]]}}, "values": {"formation_energy_eV_per_atom": -0.232, "energy_above_hull_meV_per_atom": 46, "cohesive_energy_eV_per_atom": 5.75, "band_gap_eV": 0.0, "states_at_fermi_level_per_eV_per_atom": 0.83, "unenhanced_sommerfeld_coefficient_mJ_per_K2_per_mol_of_atoms": 1.96, "density_g_per_cm3": 12.8, "volume_Å3_per_atom": 14.28, "magnetic_order": "none", "formation_energy_with_spin_orbit_eV_per_atom": -0.23, "band_gap_with_spin_orbit_eV": 0.0, "states_at_fermi_level_with_spin_orbit_per_eV_per_atom": 0.82, "dimensions_of_bonding": 3, "is_polar": false, "nearest_neighbours_Å": {"Mo–Rh": 2.66, "Rh–Rh": 2.68, "Rh–Pt": 2.71}, "neighbours": {"Mo1": "8 Rh at 2.68 to 2.82 Å, 3 Mo (1 at 2.71 and 2 at 2.74 Å) and 1 Pt at 2.75 Å [anticuboctahedron]", "Mo2": "11 Rh at 2.68 to 2.80 Å and 1 Mo at 2.71 Å [anticuboctahedron]", "Mo3": "9 Rh at 2.66 to 2.85 Å, 1 Pt at 2.73 Å and 2 Mo at 2.74 Å [anticuboctahedron]", "Rh1 and Rh2": "5 Rh at 2.68 to 2.77 Å, 4 Mo at 2.66 to 2.85 Å and 3 Pt at 2.71 to 2.83 Å [anticuboctahedron]", "Rh3": "5 Mo at 2.67 to 2.77 Å, 6 Rh at 2.69 to 2.74 Å and 1 Pt at 2.78 Å [anticuboctahedron]", "Rh4": "8 Rh at 2.69 to 2.77 Å and 4 Mo (2 at 2.70, 1 at 2.72 and 1 at 2.74 Å) [anticuboctahedron]", "Rh5": "7 Rh at 2.68 to 2.73 Å, 4 Mo (2 at 2.69, 1 at 2.77 and 1 at 2.80 Å) and 1 Pt at 2.76 Å [anticuboctahedron]", "Rh6": "7 Mo at 2.68 to 2.78 Å and 5 Rh (1 at 2.71, 3 at 2.72 and 1 at 2.73 Å) [anticuboctahedron]", "Pt": "8 Rh at 2.71 to 2.83 Å, 2 Pt at 2.72 Å and 2 Mo at 2.73 and 2.75 Å [anticuboctahedron]"}, "lowest_mixture_of_other_formulas": [{"formula": "MoRh3", "space_group": "P6_3/mmc", "share_of_atoms": 0.4, "formation_energy_eV_per_atom": -0.262, "structure_is_from": "the Materials Project"}, {"formula": "MoRh2", "space_group": "Pnma", "share_of_atoms": 0.3, "formation_energy_eV_per_atom": -0.256, "structure_is_from": "Alexandria"}, {"formula": "MoRhPt", "space_group": "Imm2", "share_of_atoms": 0.3, "formation_energy_eV_per_atom": -0.321, "structure_is_from": "Alexandria"}], "energy_above_that_mixture_meV_per_atom": 46}, "notes_on_the_results": {"notes": ["No lower state came from starting with parallel or opposed spins."]}, "run_times": {"relaxation_and_ground_state": ["The learned potential PET-MAD, first guess at the structure, which DFT may not use (20 atoms): 11 s on 4 vCPUs (AMD EPYC).", "r²SCAN single point (20 atoms, 36 k-points, spin-polarised): 46 s on 4 vCPUs (Intel Xeon).", "r²SCAN single point, 11 runs (20 atoms): from 10 s (120 k-points, light settings) to 66 s (120 k-points, spin-polarised, light settings) on 16 vCPUs (Intel Xeon), summing to 5.7 min.", "r²SCAN relaxation, 2 runs (20 atoms): 25 s (140 k-points, 5 steps) and 65 s (320 k-points, 4 steps) on 16 vCPUs (Intel Xeon).", "r²SCAN single point with band energies (20 atoms, 144 k-points, bands at 234 k-points): 58 s on 16 vCPUs (Intel Xeon).", "r²SCAN single point with density of states (20 atoms, 72 k-points, 576-point k-mesh for the density of states): 87 s on 16 vCPUs (Intel Xeon).", "r²SCAN+SOC single point with density of states (20 atoms, 72 k-points, 576-point k-mesh for the density of states): 2.5 min on 16 vCPUs (Intel Xeon).", "Together these used 3.3 vCPU-hours."]}}